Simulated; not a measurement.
{"formula": "Fe4OF6", "space_group": "P4_2/nmc", "property": "lattice thermal conductivity", "of": {"temperature_K": 300}, "method": {"name": "the phonons' Boltzmann equation with three-phonon, four-phonon and isotope scattering but none by spins, and wave-like tunnelling between branches, on forces from r²SCAN+U", "program": "The DFT code, phono3py 4.13 and FourPhonon 1.3, with our own scripts for the force constants", "known_error": "In our tests near 300 K, some in PBEsol, crystals that were too anharmonic for this method or had imaginary modes came out at 0.3 to 4 times the measured value."}, "notes": ["The crystal is taken as perfectly ordered, and any mixing of its elements on one kind of site, as in a solid solution, would usually lower the conductivity, and greatly if their masses differ widely.", "An element's sites are numbered in the order in which the structure lists them.", "Wavevectors q are in the reciprocal axes of the conventional cell.", "The remaining notes are on the crystal's structure and ground state.", "In our tests on five chlorides and bromides, the gap in r²SCAN with a U was up to 1.5 eV too narrow. We have tested no fluoride, whose gap may be several eV too narrow.", "r²SCAN+U can choose the wrong magnetic order, or give one to a crystal that really has none."], "caution": "Some of these results are doubtful; see the notes after them.", "values": {"conductivity_W_per_m_K": null}, "structure": {"origin_choice": 2, "cell": {"a": 6.985, "c": 5.1}, "sites": [["Fe", "8g", 0.25, 0.0012, 0.0493], ["O", "2a", 0.75, 0.25, 0.75], ["F", "4d", 0.25, 0.25, 0.309], ["F", "8f", 0.5434, 0.4566, 0.25]], "relaxed_in": "r²SCAN+U (U = 2.5 eV on Fe)", "starting_structure": "a calculated one from the Materials Project"}, "ground_state": {"method": "r²SCAN+U", "program": "dft", "energy_above_hull_meV_per_atom": 64, "magnetic_order": "antiferromagnetic"}, "notes_on_the_results": {"notes": ["Those differ slightly, which adds to the error of any difference between the runs, and can by itself fail a check.", "The conductivity isn't settled, since at 300 K the calculated widths of its phonons are on average 16.8% of their frequencies, counting none as over 100%, and we trust this perturbation theory only up to 8%. The fitted force constants give no imaginary phonon.", "The solution itself came to 1.60 W/(m K), as a mean over directions. That and the figures below may be far off, and count as no values. In our tests, crystals that were too anharmonic mostly came out at 0.4 to 0.9 times their measured conductivities, but CuI at 4 times. The force constants were fitted to the forces in 62 randomly displaced supercells, with Born charges found by perturbation theory with PBEsol+U, on the crystal as relaxed in that, with a U of 3.5 eV on Fe.", "By direction, the solution came to 1.55 W/(m K) in the plane of a and b, and 1.69 along c.", "The forces are those of the antiferromagnetic state that was calculated, at 0 K. Its spins or orbitals then have less symmetry than the crystal, so the fit averages the force constants over their domains, and misses the harmonic forces by 1.6%. Heat that the spins carry is left out, and so is their scattering of phonons. That scattering would lower the lattice's part, above all where the spins are disordered. In our test at 300 K, MnF₂, MnO and MnTe, and NiO and Fe₂O₃ with a U, came out at 0.7 to 1.4 times their measured conductivities, but Cr₂O₃ at 3.4 times.", "The heat capacity is 3.17 MJ/(m³ K). In displacements as large as classical thermal motion's, the cubic forces are 22% of the harmonic ones. The strongest bonds set that figure, which says little of a loosely held atom. Over all the modes, most of which carry little heat, the phonons' widths are on average 16.8% of their frequencies. Four-phonon collisions make 14% of the scattering of those that carry the heat.", "Half of the heat is carried by phonons below 63 cm⁻¹, and nine tenths below 310, in a spectrum that reaches 535. Half is carried by free paths of over 3.5 nm, in modes that hold 0.67% of the heat capacity. Half is carried by phonons that are faster than 2.9 km/s, and half by those that live longer than 1.0 ps. These medians follow whichever modes still carry the heat, so more scattering can raise them.", "By frequency, in steps of 50 cm⁻¹ from zero, the shares of the heat are 37, 29, 9, 6, 5, 3, 2, 3 and 3%, with 2% above 450. By branch, counted from the lowest at each wavevector, the first 6 carry 12, 29, 16, 6, 3 and 1%, and the other 60 together 33%.", "These are the 8 modes with the largest shares of the heat on this mesh of 225 wavevectors, each with its number of equivalent wavevectors, its frequency, speed and lifetime, and their joint share: branch 2 at q = (1/5, 0, 0), ×4, 30 cm⁻¹, 3.1 km/s, 16 ps, 12.8%; branch 3 at q = (1/5, 0, 0), ×4, 57 cm⁻¹, 5.7 km/s, 2.3 ps, 6.5%; branch 2 at q = (1/5, 0, 1/9), ×8, 38 cm⁻¹, 3.2 km/s, 4.7 ps, 6.4%; branch 3 at q = (0, 0, 1/9), ×2, 48 cm⁻¹, 6.5 km/s, 4.8 ps, 5.9%; branch 4 at q = (1/5, 1/5, 0), ×4, 83 cm⁻¹, 5.7 km/s, 1.6 ps, 3.6%; branch 1 at q = (1/5, 0, 1/9), ×8, 35 cm⁻¹, 2.9 km/s, 3.1 ps, 3.5%; branch 3 at q = (1/5, 0, 1/9), ×8, 69 cm⁻¹, 5.4 km/s, 0.69 ps, 2.7%; branch 2 at q = (1/5, 1/5, 1/9), ×8, 45 cm⁻¹, 3.2 km/s, 1.5 ps, 1.9%. The modes nearest Γ also stand for the longer waves that the mesh misses, so their shares, and those of the lowest frequencies, depend on the mesh.", "It would be 8% higher without four-phonon scattering, the same with one isotope of each element, and the same by relaxation times, which treat every collision as resisting the flow. Tunnelling between modes gives 56% of it, or 0.89 W/(m K), which is left out of the shares of the heat above. Our own correction for the longest sound waves, which phono3py's mesh samples poorly, gives 8% of the conductivity. In grains of 100 nm, whose walls scatter every phonon, it is 1.52 W/(m K), or 95% as much. That includes 0.89 W/(m K) of tunnelling, which was calculated again with the walls' scattering added to the modes' widths. Of the heat in those grains, tunnelling aside, half is carried below 69 cm⁻¹ and nine tenths below 327, and the lowest three branches carry 53%. With tunnelling, the conductivity within such a grain is 1.47 W/(m K) along a, 1.47 along b and 1.63 along c. Tunnelling isn't calculated again for the mean values without four-phonon scattering and with one isotope of each element, but is held at 0.89 W/(m K).", "By the fitted force constants, the lowest optical mode at Γ is 58 cm⁻¹, with 50% of its kinetic energy on F (50% on F2) and 50% on Fe; and the lowest mode of the waves that double the cell, at M, is 42 cm⁻¹, with 64% of its kinetic energy on Fe and 36% on F (19% on F2 and 17% on F1). A mode can be low because its atoms are heavy, so these shares needn't show which atom is held most loosely.", "At 300 K its phonons are strongly damped. Heat then also shifts their frequencies, which is left out, and can change the value by a third or more.", "A separate calculation of its harmonic spectrum, by frozen waves, found no imaginary mode at its own wavevectors.", "The remaining notes are on the crystal's structure and ground state.", "Started from a learned potential's guess instead, DFT relaxes the crystal into another form, with space group P4_2/nmc and 11.76 Å³ per atom, which is 23 meV per atom lower, and which the energy above the hull doesn't count.", "The lowest calculated mixture of competing phases rests on the fitted energy of Fe, with which that metal's compounds are usually off by 0.1 eV for each of its atoms, and seldom by over 0.3. Alloys and other metal-rich compounds of Fe are left out in r²SCAN+U, and one of them might lower the mixture."]}, "run_times": {"this_property": ["Drawing of randomly displaced supercells: 3 s on 4 vCPUs (AMD EPYC).", "r²SCAN+U single point, 54 runs (spin-polarised): from 25 s (66 atoms, 6 k-points) to 13 min (110 atoms, 2×2×2 k-mesh) on 16 vCPUs, summing to 3.7 h.", "r²SCAN+U single point, with its SCF unconverged, 11 runs (spin-polarised): from 7.2 min (110 atoms, 4 k-points) to 33 min (110 atoms, 6 k-points) on 16 vCPUs, summing to 3.2 h.", "r²SCAN+U single point, 11 runs (spin-polarised): from 25 min (88 atoms, 4 k-points) to 84 min (110 atoms, 4 k-points) on 32 vCPUs, summing to 8.3 h.", "r²SCAN+U single point (66 atoms, 4 k-points, spin-polarised): 32 min on 16 vCPUs (Intel Xeon).", "PBEsol+U single point, 4 runs (22 atoms, spin-polarised): from 18 s (24 k-points, light settings) to 42 s (48 k-points) on 4 vCPUs (Intel Xeon), summing to 1.9 min.", "PBEsol+U single point (22 atoms, 160 k-points, spin-polarised): 25 s on 16 vCPUs (Intel Xeon).", "PBEsol+U search for the lowest filling of the orbitals, 2 runs (22 atoms, 3×3×3 k-mesh, spin-polarised, light settings): 53 s to 2.0 min each on 4 vCPUs (Intel Xeon).", "PBEsol+U relaxation (22 atoms, 48 k-points, spin-polarised, 5 steps): 19 s on 16 vCPUs (Intel Xeon).", "PBEsol+U single point with band energies, 3 runs (22 atoms, 160 k-points, spin-polarised): from 24 s (bands at 68 k-points) to 46 s (bands at 17 k-points) on 16 vCPUs, summing to 1.9 min.", "PBEsol+U DFPT permittivity and Born charges with their ground state (22 atoms, 64 k-points, 64-point k-mesh for the field's response in a reduced basis, spin-polarised): 6.1 min on 16 vCPUs (Intel Xeon).", "phono3py and FourPhonon, phonon Boltzmann transport with three-phonon scattering and randomly sampled four-phonon processes, after a fit of force constants to given forces (22 atoms, 225 three-phonon q-points): 2.2 min on 16 vCPUs (AMD EPYC).", "Together these used 387 vCPU-hours."]}}